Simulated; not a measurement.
{"fragment": "Ru(acac)2(CO)2", "formula": "RuC12H14O6", "abbreviations": {"acac": "acetylacetonate, C5H7O2"}, "face": "Ru(0001)", "about": "Part of a network of reactions for the thermal atomic layer deposition of Ru on itself. The slab was cut from the crystal at rev-vdW-DF2's lattice (a = 2.711, c = 4.276 Å), and is 6.4 Å thick, with its lowest 50% of atoms held. In rev-vdW-DF2's tests of this slab with Cl, CO and an adatom, a finer k-mesh than the energies' moved an energy of adsorption by up to 0.01 eV (0.5%), a wider cell (where the site was the same) by 0.01 eV (0.6%), and more held layers by 0.07 eV (3.3%), where the percentages are of those energies' mean size.", "method": "Plane-wave PAW DFT. rev-vdW-DF2 made the structures and vibrations, from starts that learned potentials proposed, and r²SCAN+rVV10, optB88-vdW and RPBE are single points on those structures. optB88-vdW is close kin to rev-vdW-DF2, so their agreement shows little, and RPBE has no dispersion, so it binds large fragments too weakly. A star marks what is adsorbed. Each fragment is alone in its cell on a clean face, where a film that grows is crowded and rough. Energies are electronic, with no zero-point energy unless they say so. The slab is Ru100, with its lowest 50 atoms held, in a cell of 1.59 nm² by 27.5 Å, with a dipole correction. Its k-mesh is 2×2 shifted for structures and 3×3 shifted for energies, which are extrapolated from a Gaussian smearing of 0.2 eV. Each energy had a search for lower electronic states. rev-vdW-DF2's also tested for a magnet, and the other methods have spin only where it found one. Free molecules and solids were relaxed in rev-vdW-DF2 too, in cells and meshes of their own, and each method has one cutoff for them and the slab. Atoms count as bonded within 1.22 times the sum of their covalent radii plus 0.1 Å, and hollows of different stacking aren't told apart. Wavenumbers are with the slab held still, so by the reduced mass the stretch of a bond to one of its atoms is too low, by up to about half where that atom is much the lighter.", "search": "The learned potential PET-MAD relaxed 64 starts, which were made by bringing the free molecule down onto the face, and as that could put its centre on the slab, 48 more that were docked. It then tried 32 changes to the lowest. Another learned potential relaxed 96 more starts. DFT relaxed 4 of the proposed structures. Its metal stayed off the slab. ", "known_errors": ["Against 9 binding energies of H, O and small molecules on Ru, Rh and Ir, derived from measurements, the mean absolute error was 0.33 eV (29% of the mean size) in rev-vdW-DF2, 0.49 (43%) in r²SCAN+rVV10, 0.33 (29%) in optB88-vdW and 0.29 (25%) in RPBE. In rev-vdW-DF2, all of them were too strong. RPBE's error is mostly that of NH₃ and two alkanes, which it binds too weakly or not at all. In rev-vdW-DF2, 7 differences between them of over 0.2 eV (0.61 on average) were 25% off, and 100% had the right sign. So rev-vdW-DF2 missed our pass mark (0.2 eV and 25%, with differences under 50% off and 85% right in sign). Trends between faces are barely tested. No measured case had a halogen, a precursor or a large ligand, or was on Mo or a compound.", "In all 26 whole reactions that were checked against tabulated enthalpies (of metal halides, carbonyls and RuO₄), all four methods put the way from the gaseous precursor to the film too far uphill, by a mean 1.6 to 1.9 eV a molecule (47% to 57% of the mean size). Their spread doesn't show this error, and how it's shared among the steps is unknown.", "A random 75 early fragments were searched again, about three times as hard and from another seed. In rev-vdW-DF2 that found a state over 0.1 eV lower (3% of a mean formation energy) in 6 of them, by at most 0.8 eV. The larger ones among them had had about 50 to 65 starts on PET-MAD, where later ones have 112."], "adsorption_energy_eV": {"reaction": "Ru(acac)2(CO)2(g) → Ru(acac)2(CO)2*", "rev-vdW-DF2": -2.88, "r²SCAN+rVV10": -3.7, "optB88-vdW": -2.76, "RPBE": 0.52, "range": "4.22 eV, 171% of their mean size (0.94 eV without RPBE)", "signs": "differ, but only by RPBE's"}, "formation_energy_eV": {"reaction": "Ru(solid) + 12 CH4(g) + 6 H2O(g) → Ru(acac)2(CO)2* + 23 H2(g)", "rev-vdW-DF2": 11.53, "r²SCAN+rVV10": 12.5, "optB88-vdW": 11.02, "RPBE": 16.98, "range": "5.96 eV, 46% of their mean size (1.48 eV without RPBE)", "signs": "agree"}, "desorption": {"about": "Whole, by detailed balance with an ideal gas, assuming that every collision sticks with no barrier, on 15 sites a nm². It may react sooner. The adsorbate's atoms vibrate harmonically on a rigid slab, with imaginary modes and those under 50 cm⁻¹ raised to that, which understates the entropy of what is loosely bound.", "°C": [200, 300, 400], "rev-vdW-DF2_zero_point_change_on_adsorbing_eV": -0.13, "free_energy_of_adsorption_at_10_Pa_eV": {"rev-vdW-DF2": [-1.28, -0.92, -0.57], "r²SCAN+rVV10": [-2.1, -1.74, -1.39], "optB88-vdW": [-1.16, -0.8, -0.45]}, "log10_rate_constant_per_s": {"rev-vdW-DF2": [-10.0, -4.5, -0.7], "r²SCAN+rVV10": [-18.8, -11.7, -6.8], "optB88-vdW": [-8.8, -3.5, 0.2], "range": [10.0, 8.2, 7.0]}, "unbound_at_this_structure_or_too_weakly_bound_for_a_rate_in": ["RPBE"]}, "in_rev-vdW-DF2": {"bonded": "Ru to 1 Ru; O to 1 Ru (×3); C to 1 Ru (×2); H to 1 Ru; C to 2 Ru", "bonds_to_the_slab_Å": {"Ru1–Ru(s)": [2.9], "O7–Ru(s)": [2.1], "C8–Ru(s)": [2.2], "C11–Ru(s)": [2.47], "H14–Ru(s)": [1.86], "O15–Ru(s)": [2.08], "C30–Ru(s)": [1.91, 2.53], "O31–Ru(s)": [2.3]}, "own_bonds_Å": {"C2–C6": 1.5, "Ru1–O7": 2.14, "C6–O7": 1.35, "C6–C8": 1.43, "C8–C10": 1.45, "C10–C11": 1.49, "C11–H14": 1.19, "Ru1–O15": 2.15, "C10–O15": 1.36, "C16–C20": 1.5, "Ru1–O21": 2.04, "C20–O21": 1.28, "C20–C22": 1.41, "C22–C24": 1.4, "C24–C25": 1.51, "Ru1–O29": 2.07, "C24–O29": 1.28, "Ru1–C30": 2.14, "C30–O31": 1.22, "Ru1–C32": 1.83, "C32–O33": 1.16}, "bader_charge_e": -0.93, "bader_charges_e": {"Ru1": 1.22, "C2": -0.02, "C6": 0.53, "O7": -1.05, "C8": -0.1, "C10": 0.51, "C11": -0.06, "O15": -1.07, "C16": 0.02, "C20": 0.75, "O21": -1.06, "C22": -0.06, "C24": 0.73, "C25": 0.02, "O29": -1.08, "C30": 0.58, "O31": -1.1, "C32": 0.95, "O33": -1.11}, "work_function_eV": {"clean": 5.29, "with_it": 4.05}, "d_band_centre_of_the_bonded_atoms_when_clean_eV": -1.46, "largest_move_of_a_slab_atom_Å": 0.16, "wavenumbers_cm-1": "32 45 51 57 64 68 89 96 98 106 112 134 153 162 188 192 219 228 230 244 246 251 258 259 281 296 301 334 349 373 399 411 430 437 442 499 521 528 541 549 561 566 599 619 636 651 675 769 769 845 867 927 930 939 961 985 1002 1010 1016 1020 1024 1100 1181 1185 1201 1255 1257 1293 1318 1346 1348 1372 1387 1391 1413 1420 1426 1427 1446 1464 1510 1533 1539 1559 1973 1974 2462 2936 2937 2950 2953 3005 3007 3039 3044 3053 3054 3061 3111", "poses_and_their_eV_above_it_on_the_structures_mesh": [["Ru to 1 Ru; O to 1 Ru (×3); C to 1 Ru (×2); H to 1 Ru; C to 2 Ru", 0.0], ["Ru to 2 Ru; C to 1 Ru (×3); O to 1 Ru (×3); C to 3 Ru", 0.01], ["Ru to 1 Ru; C to 1 Ru (×3); O to 1 Ru (×3); C to 2 Ru", 0.04], ["Ru to 1 Ru; C to 1 Ru (×3); H to 1 Ru (×2); O to 1 Ru (×3)", 0.06]], "structure_Å": "Ru1 0.00 0.00 2.86; C2 2.55 3.39 2.67; H3 2.35 4.44 2.93; H4 2.93 2.85 3.55; H5 3.45 3.36 1.98; C6 1.32 2.69 2.17; O7 1.47 1.34 2.09; C8 0.07 3.37 2.23; H9 0.09 4.37 2.68; C10 -1.24 2.77 2.08; C11 -2.43 3.52 2.55; H12 -3.02 2.88 3.23; H13 -2.18 4.48 3.02; H14 -3.30 3.80 1.79; O15 -1.38 1.42 2.03; C16 -3.80 -0.90 4.65; H17 -4.35 -0.53 5.52; H18 -3.68 -1.99 4.71; H19 -4.38 -0.69 3.74; C20 -2.44 -0.26 4.51; O21 -1.70 -0.83 3.64; C22 -2.11 0.86 5.30; H23 -2.84 1.18 6.04; C24 -0.91 1.58 5.24; C25 -0.66 2.70 6.22; H26 -1.52 2.88 6.88; H27 0.22 2.46 6.83; H28 -0.42 3.62 5.67; O29 0.03 1.40 4.39; C30 -0.30 -1.83 1.80; O31 -0.71 -2.90 2.23; C32 1.23 -1.06 3.71; O33 2.02 -1.69 4.28; Ru(s) 0.21 -1.01 0.16; Ru(s) 1.60 1.25 -0.01; Ru(s) 0.22 3.65 0.05; Ru(s) -2.54 3.66 0.09; Ru(s) -1.21 1.26 -0.04; Ru(s) -1.15 -3.44 0.03"}, "run_times": ["a search for a fragment's poses with the learned potential PET-MAD (133 atoms): 1,183 s on 16 vCPUs (AMD EPYC).", "relaxations with a learned potential, and not DFT (133 atoms): 45 s on one shared H100.", "rev-vdW-DF2 relaxation of a slab, 5 runs (100 to 133 atoms): 82 to 1,183 s each on 16 vCPUs (AMD EPYC).", "rev-vdW-DF2 single point on a slab, with a search for lower electronic states, 4 runs (100 to 133 atoms): 43 to 1,062 s each on 16 vCPUs (AMD EPYC).", "r²SCAN+rVV10 single point on a slab, with a search for lower electronic states, 2 runs (100 to 133 atoms): 330 to 415 s each on 16 vCPUs (AMD EPYC).", "optB88-vdW single point on a slab, with a search for lower electronic states, 2 runs (100 to 133 atoms): 94 to 141 s each on 16 vCPUs (AMD EPYC).", "RPBE single point on a slab, with a search for lower electronic states, 2 runs (100 to 133 atoms): 73 to 124 s each on 16 vCPUs (AMD EPYC).", "rev-vdW-DF2 force constants of an adsorbate by finite differences in the DFT code, 6 runs (133 atoms): 1,077 to 1,491 s each on 16 vCPUs (AMD EPYC)."]}